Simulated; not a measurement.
{"formula": "TaRhGe", "space_group": "F-43m", "property": "relaxed structure and formation energy", "method": {"name": "r²SCAN", "program": "dft", "known_error": "On alloys and other crystals with few anions or none in our tests, it missed measured formation enthalpies by 0.05 eV per atom and volumes by 1.5% on average. Its competing phases and elements may have used one too. Put on one zero, their energies agreed within 0.13 meV per atom in nine of ten, but about one magnetic run in fifty ended in another state."}, "notes": ["A learned potential took the relaxation's first steps, and DFT finished it. No distortion of lower symmetry was looked for, except any that an order of spins or orbitals brings, so the crystal may be unstable against one.", "The values with spin–orbit coupling rest on a further run, with no atom moved. All the others leave it out.", "The hull is built from a list of measured and predicted phases of these elements, in the same method. Most of those were relaxed by a learned potential and then loosely by DFT, which in a few left the potential's cell as it was.", "In our tests the cohesive energies of 22 transition metals missed by 0.4 eV per atom on average, and a compound carries its elements' errors in proportion.", "The formation energy is relative to bcc Ta, fcc Rh and diamond Ge.", "In an intermetallic compound, boride, carbide or silicide of a transition metal, the gap in r²SCAN can be too wide as well as too narrow."], "structure": {"cell": {"a": 5.935}, "sites": [["Ta", "4a", 0, 0, 0], ["Rh", "4c", 0.25, 0.25, 0.25], ["Ge", "4b", 0.5, 0.5, 0.5]], "relaxed_in": "r²SCAN", "before_relaxation": {"source": "a calculated one from the Alexandria database", "space_group": "F-43m", "cell": {"a": 5.976}, "sites": [["Ta", "4a", 0, 0, 0], ["Rh", "4c", 0.25, 0.25, 0.25], ["Ge", "4b", 0.5, 0.5, 0.5]]}}, "values": {"formation_energy_eV_per_atom": -0.616, "energy_above_hull_meV_per_atom": 0, "cohesive_energy_eV_per_atom": 6.38, "band_gap_eV": 1.31, "gap_is_direct": false, "least_direct_gap_eV": 1.81, "density_g_per_cm3": 11.33, "volume_Å3_per_atom": 17.42, "magnetic_order": "none", "formation_energy_with_spin_orbit_eV_per_atom": -0.614, "band_gap_with_spin_orbit_eV": 1.24, "least_direct_gap_with_spin_orbit_eV": 1.66, "dimensions_of_bonding": 3, "is_polar": false, "nearest_neighbours_Å": {"Rh–Ge": 2.57, "Ta–Rh": 2.57}, "neighbours": {"Ta": "4 Rh at 2.57 Å and 6 Ge at 2.97 Å", "Rh": "4 Ge at 2.57 Å and 4 Ta at 2.57 Å", "Ge": "4 Rh at 2.57 Å and 6 Ta at 2.97 Å"}, "lowest_mixture_of_other_formulas": [{"formula": "Ta5Ge3", "space_group": "I4/mcm", "share_of_atoms": 0.41, "formation_energy_eV_per_atom": -0.418, "structure_is_from": "our own calculations"}, {"formula": "Ta2Rh5Ge", "space_group": "Pbam", "share_of_atoms": 0.308, "formation_energy_eV_per_atom": -0.62, "structure_is_from": "Alexandria"}, {"formula": "RhGe", "space_group": "Pnma", "share_of_atoms": 0.282, "formation_energy_eV_per_atom": -0.558, "structure_is_from": "the Materials Project"}], "energy_above_that_mixture_meV_per_atom": -96}, "notes_on_the_results": {"notes": ["Another structure of this formula, one from the Materials Project in space group Pnma, lies 27 meV per atom above the crystal.", "The relaxed crystal is itself among the listed phases, one built by analogy with a form of TaRhSn.", "No moments survive from a start with parallel spins.", "The band gap is indirect, from Γ to X. The least direct gap lies at X."]}, "run_times": {"relaxation_and_ground_state": ["The learned potential PET-MAD, first guess at the structure, which DFT may not use (3 atoms): 15 s on 4 vCPUs (AMD EPYC).", "r²SCAN single point, 3 runs (3 atoms): from 5 s (9×9×9 k-mesh) to 7 s (6×6×6 k-mesh, spin-polarised) on 4 vCPUs (AMD EPYC), summing to 17 s.", "r²SCAN relaxation (3 atoms, 6×6×6 k-mesh, 4 steps): 5 s on 4 vCPUs (AMD EPYC).", "r²SCAN single point with band energies, 2 runs (3 atoms, 6×6×6 k-mesh): 4 s (bands at 14 k-points) and 6 s (bands at 46 k-points) on 4 vCPUs (AMD EPYC).", "r²SCAN+SOC single point with band energies (3 atoms, 5×5×5 k-mesh, bands at 8 k-points): 7 s on 4 vCPUs (AMD EPYC).", "Together these used 3.6 vCPU-minutes."]}}